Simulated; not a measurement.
{"formula": "BaAlSn", "space_group": "P6_3/mmc", "property": "electric field gradients and quadrupole couplings", "method": {"name": "r²SCAN", "program": "dft", "known_error": "In our tests on 74 crystals, 83 quadrupole couplings of various elements lay typically 10% from the measured ones, and within 25% four times in five, though small ones can be far off."}, "notes": ["The gradients are for atoms at rest. Vzz is the tensor's principal value of largest size. A coupling is the size of eQVzz/h, for the isotope's tabulated quadrupole moment Q (Stone, IAEA, INDC(NDS)-0833, 2021). A site's number counts its element's sites in the structure's order.", "Spin–orbit coupling is left out, which can move the gradients at and beside Sn. In our tests it moved some heavy elements' by next to nothing, and Bi's in Bi₂Se₃ by over half."], "caution": "Some of these results are doubtful; see the notes after them.", "values": {"sites": {"Ba1": {"Vzz_1e21_V_per_m2": 0.74, "asymmetry": 0.0, "isotope": "137Ba", "quadrupole_coupling_size_MHz": 4.24, "highest_NQR_line_MHz": 2.12}, "Ba2": {"Vzz_1e21_V_per_m2": 4.23, "asymmetry": 0.0, "isotope": "137Ba", "quadrupole_coupling_size_MHz": 24.2, "highest_NQR_line_MHz": 12.1}, "Al": {"Vzz_1e21_V_per_m2": 0.48, "asymmetry": 0.0, "Vzz_axis": "along c", "isotope": "27Al", "quadrupole_coupling_size_MHz": 1.7, "highest_NQR_line_MHz": 0.511}, "Sn": {"Vzz_1e21_V_per_m2": -3.7, "asymmetry": 0.0}}}, "structure": {"cell": {"a": 4.646, "c": 20.922}, "sites": [["Ba", "2a", 0, 0, 0], ["Ba", "2b", 0, 0, 0.25], ["Al", "4f", "1/3", "2/3", 0.1404], ["Sn", "4f", "1/3", "2/3", 0.6169]], "relaxed_in": "r²SCAN", "starting_structure": "a calculated one from the Alexandria database"}, "ground_state": {"method": "r²SCAN", "program": "dft", "energy_above_hull_meV_per_atom": 8, "magnetic_order": "none"}, "notes_on_the_results": {"notes": ["By Löwdin's projections, Al's p orbital along the axis of Vzz holds 0.78 electrons, and the two across it 0.69 each on average. These counts move charge from anions to cations, so they compare only between sites with like neighbours, and to about 0.03 electron. In our tests an imbalance of under 0.2 electron followed the gradient poorly.", "At Ba1, Ba2 and Sn, a coarser mesh of k-points may change the gradient by up to a quarter, or by 0.04 × 10²¹ V/m² where it is small."]}, "run_times": {"this_property": ["r²SCAN single point with electric field gradients (12 atoms, 588 k-points): 8 s on 16 vCPUs (AMD EPYC).", "r²SCAN single point with electric field gradients (12 atoms, 363 k-points): 19 s on 4 vCPUs (AMD EPYC).", "r²SCAN single point (12 atoms, 363 k-points): 24 s on 4 vCPUs (AMD EPYC).", "Together these used 5.0 vCPU-minutes."]}}